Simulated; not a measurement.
{"formula": "SrCrSi4O10", "space_group": "P4/ncc", "property": "vacancy", "of": {"defect": "Si vacancy", "charge": 0}, "method": {"name": "r²SCAN+U (U = 1 eV on Cr) supercell, relaxed in a fixed cell", "program": "dft", "known_error": ""}, "notes": ["It is in an antiferromagnetic supercell of 128 atoms that repeats every 10.6 Å.", "In the compound the chemical potential of Si is at most its element's, and wherever it is lower, the vacancy costs less by as much.", "Only the neutral defect was calculated, though in a crystal with a gap a charged one may cost less.", "The remaining notes are on the crystal's structure and ground state.", "In our tests on oxides, the gap in r²SCAN with a U missed measured ones by 0.5 eV on average, and was about as often too wide as too narrow.", "r²SCAN+U can choose the wrong magnetic order, or give one to a crystal that really has none."], "caution": "Some of these results are doubtful; see the notes after them.", "values": {"formation_energy_with_its_atom_put_in_its_element_eV": 9.63, "element_as": "Si (space group Fd-3m)", "change_of_net_moment_muB": 2.1}, "structure": {"origin_choice": 2, "cell": {"a": 7.469, "c": 15.612}, "sites": [["Sr", "4b", 0.75, 0.25, 0], ["Cr", "4c", 0.25, 0.25, 0.0859], ["Si", "16g", 0.0089, 0.0731, 0.3494], ["O", "8f", 0.5365, 0.4635, 0.25], ["O", "16g", 0.0018, 0.2114, 0.8685], ["O", "16g", 0.0105, 0.1318, 0.0858]], "relaxed_in": "r²SCAN+U (U = 1 eV on Cr)", "starting_structure": "a measured one from the Crystallography Open Database"}, "ground_state": {"method": "r²SCAN+U", "program": "dft", "energy_above_hull_meV_per_atom": 3, "magnetic_order": "antiferromagnetic", "kind_of_order_is_decided_in_this_method": false}, "notes_on_the_results": {"notes": ["Those differ slightly, which adds to the error of any difference between the runs, and can by itself fail a check.", "Relaxing moves the nearest atoms: 4 O by 0.06 to 1.05 Å outwards. That counts only the distance from the site, and the whole move is up to 1.59 Å. The distances that shorten by 0.4 Å or more, to under 3.6 Å, are 2 O–Sr from 2.80 to 2.32 Å, 1 Cr–O from 3.70 to 1.88 Å, 1 O–Sr from 3.62 to 2.82 Å, 1 Cr–Si from 4.68 to 3.49 Å, 1 Cr–O from 3.70 to 3.10 Å, 1 Cr–O from 3.70 to 3.23 Å and 18 more, which may include new bonds. Further out, 1 Si and 3 O move by 0.6 to 1.2 Å.", "The crystal's gap in r²SCAN+U is 3.23 eV, and the vacancy leaves 1.0 empty states in it, about 0.9 eV above the valence band, and 1.0 empty states in it, about 1.5 eV above the valence band, and 1.0 empty states in it, about 1.9 eV above the valence band, and 3.0 empty states in it, about 2.8 eV above the valence band, and 1.0 holes in the valence band or near it. Further empty levels lie down to about 0.1 eV under the conduction band.", "If Si's charge in the crystal is +4, as was assumed, its vacancy leaves four holes. A U can hold them on single atoms, so relaxations were started with them on chosen atoms, and with none chosen. In the lowest, they go partly to 1 Cr at 3.3 Å, 1 Cr at 4.3 Å, 1 Cr at 4.7 Å and 1 Cr at 5.5 Å from the empty site. The moment within those atoms' spheres is 1.5 to 2.9 μB, against 3.0 in the crystal. Every start ended in that state. No start put a lone hole on a single anion. Other placements may be lower.", "A learned potential (PET-OMat) gave DFT its first guess, and found no other low minimum by pushing the atoms around this vacancy. Five further starting structures for DFT had a new bond or two between the vacancy's anions, or one anion moved into the empty site. Those gave no clearly lower form. Also relaxed: the same site from a starting structure with bonded anions, 1.93 eV higher (its largest move is Cr's 2.02 Å and its shortest new contact is O–O at 1.47 Å); the same site from a starting structure with bonded anions, 2.05 eV higher (its largest move is O's 2.46 Å and its shortest new contact is O–O at 1.46 Å); the same site from a starting structure with bonded anions, 2.54 eV higher (its largest move is O's 1.98 Å and its shortest new contact is O–O at 1.48 Å).", "The remaining notes are on the crystal's structure and ground state.", "The lowest calculated mixture of competing phases rests on the fitted energy of Cr, with which that metal's compounds are usually off by 0.1 eV for each of its atoms, and seldom by over 0.3. Alloys and other metal-rich compounds of Cr are left out in r²SCAN+U, and one of them might lower the mixture.", "The magnetic order is undecided, since the lowest states are too close to rank with confidence.", "The gap depends on the order: in r²SCAN+U and on the same k-points, another state, with a net moment of 2.0 μB per formula unit, has a gap that is 0.13 eV narrower."]}, "run_times": {"this_property": ["The learned potential PET-OMat, relaxations of a supercell with a vacancy (127 atoms, 1 defect position): 5.8 min on 16 vCPUs (Intel Xeon).", "r²SCAN+U relaxation in a fixed cell, 18 runs (4 k-points, spin-polarised): from 74 s (128 atoms, 10 steps) to 21 min (127 atoms, 32 steps) on 16 vCPUs, summing to 3.0 h.", "r²SCAN+U relaxation in a fixed cell (127 atoms, 4 k-points, spin-polarised, 13 steps): 76 min on 16 vCPUs (Intel Xeon).", "r²SCAN+U single point, 3 runs (spin-polarised): from 9 s (64 atoms, 8 k-points) to 63 s (127 atoms, 8 k-points) on 16 vCPUs, summing to 2.0 min.", "Together these used 70 vCPU-hours.", "Its runs, timed or not, include those on the perfect crystal, but not any shared ones behind its element's energy."]}}